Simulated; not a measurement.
{"formula": "Ga4GeSb2Se", "space_group": "I-42m", "property": "band gap's change with temperature", "method": {"name": "the non-adiabatic theory of Allen, Heine and Cardona, with r²SCAN's electrons and harmonic phonons from displaced atoms in a supercell, and a learned potential's thermal expansion", "program": "VASP 6.6.1, with our DFT code for the Born charges, the electronic permittivity and the expansion's effect on the gap; UPET 0.3.1 for the learned potentials; phonopy 4.13.0 to test the phonons; and our own scripts for the force constants, the longest polar waves, Fröhlich's estimate and the expansion", "known_error": "In our tests on tetrahedral group IV, III–V and II–VI semiconductors, 12 slopes near 300 K were typically 12% off measurement, mostly too gentle, and 15 zero-point shifts 40% off (most against the values in Miglio et al., arXiv:2011.12765), mostly too large in size, but other crystals may err far more: in LiH the method missed nearly all of the gap's measured fall from 0 to 300 K."}, "notes": ["Each shift, and each change of the cell, is from the static crystal, whose atoms are at rest. A band edge's shift is positive upward in energy. The edges' wave vectors are the ground state's, and a real or warm crystal may order its valleys otherwise. Excitons, spin–orbit coupling and the phonons' anharmonicity are left out.", "The thermal expansion is by the quasi-harmonic approximation to first order, in the learned potential PET-OMAD, on a structure that the potential relaxed and DFT didn't. Its strains are put on the cell that is given, and DFT gives their effect on the gap.", "Such potentials' expansions are typically 10 to 20% off measurement, and sometimes far more, and they often err on which axis expands more.", "The phonons were calculated in one supercell, of 64 atoms and with one wave vector for its electrons, and interpolated to a mesh of 14×14×14, with a correction for longer polar waves.", "With Sb, spin–orbit coupling can change an edge and its shift.", "The vibrations are calculated without rVV10, in the cell that was relaxed with it.", "Fröhlich's binding, αħω, is what the field of the polar phonons alone would give a carrier at its band edge, and is only for comparison. Its mass is the square of the mean of √m over directions and over the edge's bands, a polar phonon's energy from the edge.", "The gap at 300 K is the ground state's gap without spin–orbit coupling plus the shift, so it has that gap's error.", "The remaining notes are on the crystal's structure and ground state.", "The ground state's two gaps alone don't show whether spin–orbit coupling has inverted the bands.", "With spin–orbit coupling a gap in r²SCAN+rVV10 is usually too narrow, unless the bands are inverted, so it needn't be nearer the real one than the gap without."], "caution": "Some of these results are doubtful; see the notes after them.", "structure": {"cell": {"a": 5.921, "c": 11.854}, "sites": [["Ga", "8i", 0.2395, 0.2395, 0.1182], ["Ge", "2a", 0, 0, 0], ["Sb", "4d", 0, 0.5, 0.25], ["Se", "2b", 0, 0, 0.5]], "relaxed_in": "r²SCAN+rVV10", "starting_structure": "a calculated one from the Alexandria database"}, "values": {"slope_at_300_K_meV_per_K": -0.31, "zero_point_shift_meV": -43, "shift_at_300_K_meV": -109, "change_from_0_to_300_K_meV": -66, "band_gap_at_300_K_in_r²SCAN+rVV10_eV": 0.26, "by_vibrations_at_a_fixed_lattice": {"slope_at_300_K_meV_per_K": -0.19, "zero_point_shift_meV": -25, "shift_at_300_K_meV": -67}, "by_thermal_expansion": {"slope_at_300_K_meV_per_K": -0.12, "zero_point_shift_meV": -18, "shift_at_300_K_meV": -42}, "valence_edge_at_a_fixed_lattice": {"at": "Γ", "slope_at_300_K_meV_per_K": 0.14, "zero_point_shift_meV": 17, "shift_at_300_K_meV": 48}, "conduction_edge_at_a_fixed_lattice": {"at": "Γ", "slope_at_300_K_meV_per_K": -0.05, "zero_point_shift_meV": -8, "shift_at_300_K_meV": -19}, "frohlich_coupling": {"hole": 0.14, "electron": 0.047}, "frohlich_binding_meV": {"hole": 4, "electron": 1}, "frohlich_mass_m_e": {"hole": 0.31, "electron": 0.033}, "mean_electronic_permittivity": 14.4, "mean_static_permittivity": 17.1, "mean_polar_phonon_meV": 25, "mean_phonon_meV": 19, "rms_displacement_along_one_axis_pm": {"Ga": {"0 K": 4.5, "300 K": 10.5}, "Ge": {"0 K": 4.3, "300 K": 9.9}, "Se": {"0 K": 4.2, "300 K": 9.2}, "Sb": {"0 K": 3.8, "300 K": 9.6}}, "volume_change_in_a_learned_potential_percent": {"0 K": 0.42, "300 K": 0.93}, "axes_change_at_300_K_in_a_learned_potential_percent": {"a": 0.26, "c": 0.41}}, "ground_state": {"method": "r²SCAN+rVV10", "program": "our DFT code", "energy_above_hull_meV_per_atom": 27, "band_gap_eV": 0.37, "band_gap_with_spin_orbit_eV": 0.19, "magnetic_order": "none"}, "notes_on_the_results": {"notes": ["A second learned potential, PET-MAD, gives its own expansion, likewise of a structure that it relaxed, which moves the gap by −16 meV at 0 K and −35 meV at 300 K, with a slope of −0.102 meV/K.", "Halving that mesh moves the shifts at 0 and 300 K by 4 and 3 meV, and the slope by 0.01 meV/K.", "The gap is narrower than any on which the supercell's one wave vector has been tested, so that may screen the vibrations wrongly.", "In VASP's runs for the vibrations, the gap between the wave vectors of the ground state's edges is 0.36 eV before any shift.", "The remaining notes are on the crystal's structure and ground state.", "In r²SCAN+rVV10, a gap as narrow as this crystal's is often half the real one, or less."]}, "run_times": {"this_property": ["Our DFT code, r²SCAN single point (8 atoms, 200 k-points): 10 s on 4 vCPUs (AMD EPYC).", "Our DFT code, r²SCAN DFPT permittivity and Born charges with their ground state (8 atoms, 200 k-points, further k-points of its own for the field's response): 3.4 min on 4 vCPUs (Intel Xeon 6975P-C).", "The learned potential PET-OMAD, relaxation, and quasi-harmonic phonons in supercells (8-atom unit cell): 1.7 min on 4 vCPUs (AMD EPYC).", "Our DFT code, r²SCAN+rVV10 single point, 7 runs (8 atoms, 200 k-points): 12 to 14 s each on 4 vCPUs (AMD EPYC), summing to 89 s.", "Our DFT code, r²SCAN+rVV10 single point with band energies, 7 runs (8 atoms, 147 k-points, bands at 37 k-points): 15 to 17 s each on 4 vCPUs (AMD EPYC), summing to 1.9 min.", "The learned potential PET-MAD, relaxation, and quasi-harmonic phonons in supercells (8-atom unit cell): 2.5 min on 4 vCPUs (AMD EPYC).", "Our DFT code, r²SCAN+rVV10 single point with band energies, 3 runs (8 atoms, 147 k-points, bands at 4 k-points): 10 to 11 s each on 4 vCPUs (AMD EPYC), summing to 31 s."]}}